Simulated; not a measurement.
{"formula": "AgFe(SeO3)2", "space_group": "Pna2_1", "property": "orbital make-up of the electronic states", "method": {"name": "r²SCAN+U (U = 2.5 eV on Fe), with Löwdin's projections of the states", "program": "our DFT code", "known_error": "In our tests on eleven compounds of Cr to Ni, VASP's U, which acts on other orbitals than our DFT code's, gave the d states 1 to 9 points more of the valence edge, in one made the lowest empty state another band's, and moved the d states' centre up by up to 0.4 eV and the anion's p down by up to 0.6 in the five where those were compared, while another choice of orbitals often changes a share by 10 to 60% of itself."}, "notes": ["Our DFT code projects the states on free atoms' orbitals, made orthogonal by Löwdin's method, and our own script averages over energy, so counts and shares are approximate.", "A shell's centre is the mean energy of the middle 80% of its filled states, over all its element's atoms, and its marks are the means around their 10% and 90% points. Its count includes its share of the bonds, so a formally empty shell has one too.", "What a shell has below the lowest energy that is counted, as in the 2s bands of N, O and F, is left out, so its count can be short.", "Energies are from the valence-band top, and states are counted down to −12 eV. A shell may have gaps between its marks, so its centre is a mean and needn't be a level. Weight in a distant band can pull a mark far out, and the centre too.", "The U lowers the filled states of the shell that it acts on and raises the empty ones, so these figures depend on its size.", "The shares of the highest filled and the lowest empty state are means over any states that are degenerate with them. Those within 0.3 eV can differ, since a flatter band nearby can outweigh that state.", "The rest of the states lies in shells that aren't named, such as most elements' outer s, or in no orbital, as between the atoms. Most metals' empty p shells aren't projected on, so their neighbours' counts and shares take in part of that weight.", "These states are calculated without spin–orbit coupling, which would split Se 4p.", "The remaining notes are on the crystal's structure and ground state.", "In our tests on oxides, the gap in r²SCAN with a U missed measured ones by 0.5 eV on average, and was about as often too wide as too narrow.", "r²SCAN+U can choose the wrong magnetic order, or give one to a crystal that really has none."], "values": {"filled_shells": {"Ag 4d": {"electrons_per_atom": 9.9, "centre_eV": -1.52, "lower_mark_eV": -3.1, "upper_mark_eV": -0.5}, "Fe 3d": {"electrons_per_atom": 5.6, "centre_eV": -6.27, "lower_mark_eV": -7.6, "upper_mark_eV": -2.3}, "Se 4p": {"electrons_per_atom": 2.1, "centre_eV": -5.45, "lower_mark_eV": -7.4, "upper_mark_eV": -1.7}, "O 2p": {"electrons_per_atom": 5.0, "centre_eV": -3.36, "lower_mark_eV": -7.0, "upper_mark_eV": -1.0}}, "shares_within_0.3_eV_of_the_valence_band_top_percent": {"O 2p": 45, "Ag 4d": 40, "Se 4p": 5, "Fe 3d": 2, "the rest": 7}, "shares_within_0.3_eV_of_the_conduction_band_bottom_percent": {"Fe 3d": 89, "O 2p": 7, "Se 4p": 2, "the rest": 2}, "shares_of_the_highest_filled_state_percent": {"O 2p": 47, "Ag 4d": 38, "Se 4p": 5, "Fe 3d": 2, "the rest": 8}, "shares_of_the_lowest_empty_state_percent": {"Fe 3d": 91, "Se 4p": 4, "O 2p": 3, "the rest": 2}}, "structure": {"cell": {"a": 13.939, "b": 5.279, "c": 7.684}, "sites": [["Ag", "4a", 0.1202, 0.1247, 0], ["Fe", "4a", 0.1263, 0.7949, 0.4857], ["Se", "4a", 0.0276, 0.3071, 0.6689], ["Se", "4a", 0.2218, 0.2763, 0.3058], ["O", "4a", 0.0109, 0.5821, 0.5554], ["O", "4a", 0.037, 0.0953, 0.5004], ["O", "4a", 0.0869, 0.7585, 0.2314], ["O", "4a", 0.164, 0.8396, 0.7403], ["O", "4a", 0.2145, 0.4895, 0.4752], ["O", "4a", 0.2396, 1.0012, 0.4145]], "relaxed_in": "r²SCAN+U (U = 2.5 eV on Fe)", "starting_structure": "a measured one from the Crystallography Open Database"}, "ground_state": {"method": "r²SCAN+U", "program": "our DFT code", "energy_above_hull_meV_per_atom": 0, "magnetic_order": "antiferromagnetic"}, "run_times": {"this_property": ["Our DFT code, r²SCAN+U single point with density of states (40 atoms, 60 k-points, 352-point k-mesh for the density of states, spin-polarised): 10 min on 16 vCPUs (AMD EPYC)."]}}